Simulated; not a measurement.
{"formula": "Mn3Sn2", "space_group": "Pnma", "property": "surface energy and work function", "of": {"face": "(0 0 1)", "termination": "Sn, with Mn at 0.22 Å beneath it as cut"}, "method": {"name": "r²SCAN on a slab", "program": "dft", "known_error": "In our r²SCAN tests on four faces of Fe and Ni, work functions were 0.25 to 1.0 eV too low, and Fe's mean surface energy matched measurement; other magnets' are untested."}, "notes": ["The slab was started in the crystal's magnetic order, and no other was tried at the face.", "The surface stress is rough: in our test on one face of a metal, it went from 0.8 to 1.9 N/m with the mesh and the thickness.", "The moments are sizes, for each element's outermost atoms, however deep those lie. Each is within a sphere whose radius is about 0.4 of its atom's shortest bond, so a change in that bond at the face changes the value by that alone.", "The cut breaks 23.5 Mn–Sn (2.68 to 2.91 Å), 9.4 Mn–Mn (2.84 Å) and 4.7 Sn–Sn (3.38 Å) bonds per nm², for the two new faces together.", "The slab is bare and stoichiometric. A learned potential (PET-OMat) chose its cut and starting positions, from which r²SCAN relaxed it. A reconstruction may have been missed, and no other thickness was tried.", "The values leave out spin–orbit coupling.", "The remaining notes are on the crystal's structure and ground state.", "r²SCAN can give a metal moments that are too large, or that the real one lacks, and can choose the wrong order.", "r²SCAN's large moments on Mn made several metals' volumes over 5% too large in our tests."], "caution": "The crystal's structure or ground state is in some doubt; see the notes after the results.", "values": {"surface_energy_J_per_m2": 0.95, "work_function_eV": 4.25, "tensile_surface_stress_averaged_over_directions_N_per_m": 0.4, "outer_atoms_move_out_from_slab_middle_A": {"Sn": -0.02}, "moment_within_spheres_of_topmost_atoms_μB": {"Mn": 3.99}, "their_moment_within_spheres_in_the_crystal_μB": {"Mn": 3.47}}, "structure": {"cell": {"a": 7.609, "b": 5.597, "c": 8.669}, "sites": [["Mn", "4c", 0.0892, 0.25, 0.1209], ["Mn", "8d", 0.2339, 0.5074, 0.8691], ["Sn", "4c", 0.4019, 0.25, 0.6408], ["Sn", "4c", 0.4388, 0.25, 0.0954]], "relaxed_in": "r²SCAN", "starting_structure": "a calculated one from the Materials Project", "slab": {"atoms": 40, "thickness_A": 17.3, "surface_cell": {"a": 5.6, "b": 7.61, "gamma": 90.0}}}, "ground_state": {"method": "r²SCAN", "program": "dft", "energy_above_hull_meV_per_atom": 0, "magnetic_order": "ferromagnetic", "kind_of_order_is_decided_in_this_method": false}, "notes_on_the_results": {"notes": ["Another cut of this face gives 0.98 J/m².", "The remaining notes are on the crystal's structure and ground state.", "Learned potentials relaxed some other structures of this formula and put them higher, and DFT didn't calculate them, so one may still be lower.", "The magnetic order is undecided, since the lowest states are too close to rank with confidence."]}, "run_times": {"this_property": ["The learned potential PET-OMat, first guess at the structure, which DFT may not use (20 atoms): 9 s on 4 vCPUs (AMD EPYC).", "The learned potential PET-OMat, screening and relaxations of candidate slabs, 3 runs (at most 96 atoms): from 70 s (1 face) to 2.6 min (12 faces) on 16 vCPUs (AMD EPYC), summing to 5.0 min.", "r²SCAN relaxation in a fixed cell, 5 runs (40 atoms, spin-polarised, cell with vacuum): from 88 s to 3.4 min (both of those: 35 k-points, 5 steps) on 16 vCPUs (AMD EPYC), summing to 12 min.", "r²SCAN single point, 8 runs (spin-polarised): from 65 s (20 atoms, 630 k-points) to 4.0 min (40 atoms, 80 k-points, cell with vacuum) on 16 vCPUs (AMD EPYC), summing to 18 min.", "Together these used 9.4 vCPU-hours.", "These runs were for 5 cuts of its faces together."]}}